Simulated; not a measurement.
{"formula": "Ni7As2Te", "space_group": "I4/mmm", "property": "band gap", "method": {"name": "HSE06, without phonons or spin–orbit coupling", "program": "dft", "known_error": "In our tests HSE06 closed several narrow gaps, of up to 0.3 eV, and an optical one of 0.75 eV. A zero can also be false where the real crystal has a lower symmetry."}, "notes": ["The calculation keeps the crystal's symmetry, so it could miss a gap that needs orbitals or charges to order, or atoms to pair."], "structure": {"cell": {"a": 3.83, "c": 17.787}, "sites": [["Ni", "2a", 0, 0, 0], ["Ni", "4d", 0, 0.5, 0.25], ["Ni", "8g", 0, 0.5, 0.0995], ["As", "4e", 0, 0, 0.1733], ["Te", "2b", 0, 0, 0.5]], "relaxed_in": "r²SCAN", "starting_structure": "a calculated one from the Alexandria database"}, "values": {"band_gap_eV": 0.0, "band_gap_with_spin_orbit_eV": null}, "ground_state": {"method": "r²SCAN", "program": "dft", "energy_above_hull_meV_per_atom": 87, "band_gap_eV": 0.0, "band_gap_with_spin_orbit_eV": 0.0, "magnetic_order": "none"}, "notes_on_the_results": {"notes": ["HSE06 with spin–orbit coupling wasn't run, since so plain a metal would have no gap with it either."]}, "run_times": {"this_property": ["HSE06 single point with band energies (10 atoms, 147 k-points, bands at 10 k-points): 50 s on 16 vCPUs (Intel Xeon).", "HSE06 single point (10 atoms, 147 k-points): 13 s on 16 vCPUs (Intel Xeon).", "Together these used 17 vCPU-minutes."]}}